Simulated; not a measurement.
{"formula": "C13H17NO", "space_group": "P2_1", "property": "spin–orbit splittings at the band edges", "method": {"name": "r²SCAN with spin–orbit coupling", "program": "dft", "known_error": "In our tests on 11 semiconductors with no atom heavier than tellurium, r²SCAN's split-off energies were typically 5% under the measured ones (in Carrier and Wei, arXiv:cond-mat/0403409), while its gaps are usually too narrow, and its spin splittings have had only one test against measurement (Sakano et al., arXiv:1205.3005)."}, "notes": ["The bands, and so the gap, were made self-consistent with spin–orbit coupling, with no atom moved.", "Coordinates of k are in the reciprocal axes of the conventional cell.", "The remaining notes are on the crystal's structure and ground state.", "In a crystal of molecules, the gap in r²SCAN+rVV10 was typically 35 to 45% narrower than by G₀W₀ in our tests."], "structure": {"cell": {"a": 5.144, "b": 6.468, "c": 15.927, "beta": 91.61}, "sites": [["C", "2a", 0.0012, 0, 0.284], ["C", "2a", 0.0598, 0.177, 0.3416], ["C", "2a", 0.0772, 1.0107, 0.6076], ["C", "2a", 0.117, 0.8405, 0.6593], ["C", "2a", 0.1381, 0.5165, 0.4473], ["C", "2a", 0.1622, 0.6311, 0.044], ["C", "2a", 0.1735, 0.7232, 0.1974], ["C", "2a", 0.192, 0.8057, 0.1079], ["C", "2a", 0.2784, 0.1852, 0.3953], ["C", "2a", 0.315, 0.3537, 0.4486], ["C", "2a", 0.3402, 0.3785, 0.1515], ["C", "2a", 0.3575, 0.4577, 0.0615], ["C", "2a", 0.374, 0.5546, 0.2146], ["H", "2a", -0.0213, 0.6597, 0.2056], ["H", "2a", 0.0351, 0.0675, 0.9532], ["H", "2a", 0.0432, 0.9242, 0.0972], ["H", "2a", 0.1661, 0.6474, 0.4892], ["H", "2a", 0.1823, 0.6912, 0.9802], ["H", "2a", 0.2139, 0.1383, 0.6101], ["H", "2a", 0.1494, 0.3059, 0.1594], ["H", "2a", 0.2848, 0.8313, 0.7015], ["H", "2a", 0.3261, 0.3311, 0.0168], ["H", "2a", 0.382, 0.8807, 0.102], ["H", "2a", 0.3896, 0.9405, 0.2701], ["H", "2a", 0.3548, 0.4991, 0.2789], ["H", "2a", 0.4194, 0.0605, 0.396], ["H", "2a", 0.4837, 0.3585, 0.4908], ["H", "2a", 0.4317, 0.1226, 0.7898], ["H", "2a", 0.4455, 0.0163, 0.9483], ["H", "2a", 0.4856, 0.2578, 0.164], ["O", "2a", 0.2266, 0.4606, 0.7384], ["N", "2a", 0.205, 0.8896, 0.2583]], "relaxed_in": "r²SCAN+rVV10", "starting_structure": "a measured one from the Crystallography Open Database"}, "values": {"r²SCAN_gap_without_the_coupling_eV": 3.94, "r²SCAN_gap_with_the_coupling_eV": 3.94, "valence_top_at": "Γ", "conduction_bottom_at": "zone-boundary point k = (0.5, 0, 0)", "valence_spin_splitting_meV": 0, "valence_spin_splitting_coefficient_α_eV_Å": "under 0.05", "conduction_spin_splitting_meV": 0, "conduction_spin_splitting_coefficient_α_eV_Å": "under 0.05"}, "ground_state": {"method": "r²SCAN+rVV10", "program": "dft", "energy_above_hull_meV_per_atom": 100, "magnetic_order": "none"}, "notes_on_the_results": {"notes": ["Without the coupling, neither edge is a threefold level that lies clear of the other bands, so no split-off energy is given.", "Spins at the valence edge: the band's two branches lie within 1 meV of each other. Near Γ they have no splitting that is linear in k, or one with a coefficient under 0.05 eV Å.", "Spins at the conduction edge: the band's two branches lie within 1 meV of each other. Near the zone-boundary point k = (0.5, 0, 0) they have no splitting that is linear in k, or one with a coefficient under 0.05 eV Å.", "The remaining notes are on the crystal's structure and ground state.", "Its volume ends 7% smaller than in the measured structure from which it began. The calculation leaves out thermal and zero-point expansion."]}, "run_times": {"this_property": ["r²SCAN single point, 2 runs (64 atoms): 9 s (24 k-points) and 19 s (72 k-points) on 16 vCPUs (AMD EPYC).", "r²SCAN single point with band energies, 2 runs (64 atoms, 24 k-points): 16 s (bands at 25 k-points) and 26 s (bands at 57 k-points) on 16 vCPUs (AMD EPYC).", "r²SCAN+SOC single point with band energies (64 atoms, 24 k-points, with a search for the band edges over many further k-points): 1.7 min on 16 vCPUs (AMD EPYC).", "Together these used 46 vCPU-minutes."]}}